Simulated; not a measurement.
{"formula": "SrNbO3", "space_group": "Pm-3m", "property": "lattice thermal conductivity", "of": {"temperature_K": 300}, "method": {"name": "harmonic phonons by finite displacements in r²SCAN", "program": "Our DFT code for the forces and phonopy 4.13 for the interpolation, with our own scripts for the force constants and sums", "known_error": "In our tests of r²SCAN, 11 of 136 crystals with a measured structure had an imaginary mode, and in 7 crystals whose lowest mode was at 20i to 73i cm⁻¹, VASP's lay within 9 cm⁻¹ of it."}, "notes": ["The electrons are smeared by 0.15 eV, which weakens any anomaly that comes from the Fermi surface.", "In a metal an imaginary mode can depend on the functional: in our test on a compound without moments, one of about 70i cm⁻¹ in r²SCAN was a real 75 in PBEsol.", "The k-points can move a metal's low modes far: in our tests a denser mesh raised one by half in one metal, and made a large imaginary one real in another.", "The remaining notes are on the crystal's structure and ground state.", "A measured crystal that otherwise matches it is reported with a distortion to a lower symmetry, which the calculated one lacks."], "caution": "Some of these results are doubtful; see the notes after them.", "structure": {"cell": {"a": 4.038}, "sites": [["Sr", "1a", 0, 0, 0], ["Nb", "1b", 0.5, 0.5, 0.5], ["O", "3c", 0, 0.5, 0.5]], "relaxed_in": "r²SCAN", "starting_structure": "a calculated one from the Materials Project"}, "values": {"conductivity_W_per_m_K": null}, "ground_state": {"method": "r²SCAN", "program": "our DFT code", "energy_above_hull_meV_per_atom": 4, "magnetic_order": "none"}, "notes_on_the_results": {"notes": ["No conductivity was calculated, since the Boltzmann equation needs every phonon to be real.", "There are imaginary modes at 2 of the 6 wavevectors that were calculated. The lowest calculated mode is 91i cm⁻¹ at M. It has 100% of its kinetic energy on O. O moves furthest. So the crystal, as calculated, would distort at 0 K, unless zero-point motion prevents it. Heat can make such a structure stable, which harmonic phonons can't show."]}, "run_times": {"this_property": ["Our DFT code, r²SCAN single point (5 atoms, 12×12×12 k-mesh): 3 s on 4 vCPUs (AMD EPYC).", "Our DFT code, r²SCAN single point, 15 runs: from 8 s (5 atoms, 12×12×12 k-mesh) to 68 s (20 atoms, 432 k-points) on 16 vCPUs, summing to 8.2 min.", "phonopy, phonon spectrum and thermal properties from given force constants (5 atoms): 2 s on 4 vCPUs (AMD EPYC).", "phonopy, phonon density of states from given force constants (5 atoms): 2 s on 4 vCPUs (AMD EPYC).", "Together these used 2.2 vCPU-hours."]}}